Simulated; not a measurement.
{"formula": "SrMn4O8", "space_group": "C2/m", "property": "infrared spectrum", "method": {"name": "r²SCAN+U (U = 1.7 eV on Mn), from the harmonic vibrations at Γ and the Born charges, with those charges from Berry phases, and with the electronic permittivity in HSE06", "program": "dft", "known_error": "In our tests of r²SCAN on 200 measured infrared and Raman lines of 41 crystals, half of the frequencies were within 1.6% and nine in ten within 7%, soft ones worst, but no intensity was compared with a measurement; none of those tests was on a magnet."}, "notes": ["In our tests HSE06's electronic permittivity was 5% below the measured one in MnO, and 7 to 25% below PBEsol+U's in four oxides.", "By symmetry, the optical modes are 10Ag + 8Bg, seen in Raman spectra alone; and 7Au + 11Bu, seen in infrared spectra alone.", "Only a few kinds of bond are examined in naming a mode's motion, so it may also stretch others.", "The lines are at their harmonic, transverse frequencies. Stability away from Γ wasn't calculated. Intensities are areas, averaged over directions and for a mole of the formula as it's written. A relative one has the largest as 100, and is null where symmetry forbids the line. Brackets give the direction of the field that is absorbed. Only the main shares of the kinetic energy are given.", "The remaining notes are on the crystal's structure and ground state.", "In our tests on oxides, the gap in r²SCAN with a U missed measured ones by 0.5 eV on average, and was about as often too wide as too narrow.", "r²SCAN+U can choose the wrong magnetic order, or give one to a crystal that really has none."], "caution": "The crystal's structure or ground state is in some doubt; see the notes after the results.", "structure": {"cell": {"a": 10.613, "b": 5.684, "c": 7.637, "beta": 128.12}, "sites": [["Sr", "2a", 0, 0, 0], ["Mn", "4h", 0, 0.2515, 0.5], ["Mn", "4i", 0.2589, 0, 0.5158], ["O", "4i", 0.0269, 0, 0.3559], ["O", "4i", 0.4806, 0, 0.6529], ["O", "8j", 0.2309, 0.2414, 0.3192]], "relaxed_in": "r²SCAN+U (U = 1.7 eV on Mn)", "starting_structure": "a calculated one from the Alexandria database"}, "values": {"infrared_active_lines": 18, "strongest_line_cm-1": 415, "its_intensity_km_per_mol": 3190, "total_intensity_km_per_mol": 10477, "highest_polar_longitudinal_frequency_cm-1": 717, "lines": [{"frequency_cm-1": 88, "symmetry": "Au (∥ b)", "relative_intensity": 0, "raman_active": false, "kinetic_energy": "Sr 79%"}, {"frequency_cm-1": 92, "symmetry": "Bu (⊥ b)", "relative_intensity": 0, "raman_active": false, "kinetic_energy": "Sr 77%, Mn 18%"}, {"frequency_cm-1": 146, "symmetry": "Bg", "relative_intensity": null, "raman_active": true, "kinetic_energy": "Mn 99%"}, {"frequency_cm-1": 160, "symmetry": "Bu (⊥ b)", "relative_intensity": 2, "raman_active": false, "kinetic_energy": "Mn 68%, Sr 24%"}, {"frequency_cm-1": 219, "symmetry": "Bu (⊥ b)", "relative_intensity": 9, "raman_active": false, "kinetic_energy": "Sr 58%, Mn 26%, O 17%"}, {"frequency_cm-1": 225, "symmetry": "Au (∥ b)", "relative_intensity": 2, "raman_active": false, "kinetic_energy": "Mn 80%, O 20%"}, {"frequency_cm-1": 250, "symmetry": "Ag", "relative_intensity": null, "raman_active": true, "kinetic_energy": "Mn 74%, O 26%"}, {"frequency_cm-1": 255, "symmetry": "Bg", "relative_intensity": null, "raman_active": true, "kinetic_energy": "Mn 86%"}, {"frequency_cm-1": 274, "symmetry": "Ag", "relative_intensity": null, "raman_active": true, "kinetic_energy": "Mn 90%"}, {"frequency_cm-1": 280, "symmetry": "Bu (⊥ b)", "relative_intensity": 13, "raman_active": false, "kinetic_energy": "Mn 53%, O 47%"}, {"frequency_cm-1": 326, "symmetry": "Au (∥ b)", "relative_intensity": 0, "raman_active": false, "kinetic_energy": "O 98%"}, {"frequency_cm-1": 329, "symmetry": "Ag", "relative_intensity": null, "raman_active": true, "kinetic_energy": "O 97%"}, {"frequency_cm-1": 359, "symmetry": "Bg", "relative_intensity": null, "raman_active": true, "kinetic_energy": "O 100%"}, {"frequency_cm-1": 393, "symmetry": "Ag", "relative_intensity": null, "raman_active": true, "kinetic_energy": "Mn 61%, O 39%"}, {"frequency_cm-1": 408, "symmetry": "Bu (⊥ b)", "relative_intensity": 19, "raman_active": false, "kinetic_energy": "O 91%"}, {"frequency_cm-1": 415, "symmetry": "Au (∥ b)", "relative_intensity": 100, "raman_active": false, "kinetic_energy": "O 76%, Mn 24%", "motion": "stretches Mn–O"}, {"frequency_cm-1": 419, "symmetry": "Bg", "relative_intensity": null, "raman_active": true, "kinetic_energy": "O 93%", "motion": "stretches Mn–O"}, {"frequency_cm-1": 427, "symmetry": "Bg", "relative_intensity": null, "raman_active": true, "kinetic_energy": "Mn 57%, O 43%"}, {"frequency_cm-1": 438, "symmetry": "Bu (⊥ b)", "relative_intensity": 31, "raman_active": false, "kinetic_energy": "O 70%, Mn 29%"}, {"frequency_cm-1": 442, "symmetry": "Ag", "relative_intensity": null, "raman_active": true, "kinetic_energy": "O 95%", "motion": "stretches Mn–O"}, {"frequency_cm-1": 458, "symmetry": "Bu (⊥ b)", "relative_intensity": 1, "raman_active": false, "kinetic_energy": "O 97%", "motion": "stretches Mn–O"}, {"frequency_cm-1": 469, "symmetry": "Au (∥ b)", "relative_intensity": 34, "raman_active": false, "kinetic_energy": "O 93%", "motion": "stretches Mn–O"}, {"frequency_cm-1": 483, "symmetry": "Bg", "relative_intensity": null, "raman_active": true, "kinetic_energy": "O 98%", "motion": "stretches Mn–O"}, {"frequency_cm-1": 484, "symmetry": "Ag", "relative_intensity": null, "raman_active": true, "kinetic_energy": "O 88%", "motion": "stretches Mn–O"}, {"frequency_cm-1": 518, "symmetry": "Bu (⊥ b)", "relative_intensity": 42, "raman_active": false, "kinetic_energy": "O 90%", "motion": "stretches Mn–O"}, {"frequency_cm-1": 520, "symmetry": "Ag", "relative_intensity": null, "raman_active": true, "kinetic_energy": "O 72%, Mn 28%", "motion": "stretches Mn–O"}, {"frequency_cm-1": 529, "symmetry": "Au (∥ b)", "relative_intensity": 45, "raman_active": false, "kinetic_energy": "O 77%, Mn 23%", "motion": "stretches Mn–O"}, {"frequency_cm-1": 554, "symmetry": "Bg", "relative_intensity": null, "raman_active": true, "kinetic_energy": "O 87%", "motion": "stretches Mn–O"}, {"frequency_cm-1": 569, "symmetry": "Ag", "relative_intensity": null, "raman_active": true, "kinetic_energy": "O 78%, Mn 22%", "motion": "stretches Mn–O"}, {"frequency_cm-1": 585, "symmetry": "Bg", "relative_intensity": null, "raman_active": true, "kinetic_energy": "O 66%, Mn 34%", "motion": "stretches Mn–O"}, {"frequency_cm-1": 587, "symmetry": "Bu (⊥ b)", "relative_intensity": 1, "raman_active": false, "kinetic_energy": "O 65%, Mn 34%", "motion": "stretches Mn–O"}, {"frequency_cm-1": 596, "symmetry": "Bu (⊥ b)", "relative_intensity": 11, "raman_active": false, "kinetic_energy": "O 78%, Mn 22%", "motion": "stretches Mn–O"}, {"frequency_cm-1": 601, "symmetry": "Au (∥ b)", "relative_intensity": 0, "raman_active": false, "kinetic_energy": "O 100%", "motion": "stretches Mn–O"}, {"frequency_cm-1": 611, "symmetry": "Ag", "relative_intensity": null, "raman_active": true, "kinetic_energy": "O 98%", "motion": "stretches Mn–O"}, {"frequency_cm-1": 625, "symmetry": "Ag", "relative_intensity": null, "raman_active": true, "kinetic_energy": "O 97%", "motion": "stretches Mn–O"}, {"frequency_cm-1": 626, "symmetry": "Bu (⊥ b)", "relative_intensity": 17, "raman_active": false, "kinetic_energy": "O 73%, Mn 27%", "motion": "stretches Mn–O"}]}, "ground_state": {"method": "r²SCAN+U", "program": "dft", "energy_above_hull_meV_per_atom": 28, "magnetic_order": "ferromagnetic", "kind_of_order_is_decided_in_this_method": false}, "notes_on_the_results": {"notes": ["The Born charges, as means over directions and each element's atoms, are 2.64 for Sr, 3.39 for Mn and −2.03 for O. A line's dipole needn't follow from the mean Born charges, since their principal values run from 1.72 to 4.17 for Sr, from 0.87 to 5.71 for Mn and from −3.35 to −0.66 for O.", "The remaining notes are on the crystal's structure and ground state.", "The magnetic order is undecided, since the lowest states are too close to rank with confidence.", "The gap depends on the order: in r²SCAN+U and on the same k-points, another state, with opposed spins and no net moment, has a gap that is 0.09 eV wider."]}, "run_times": {"this_property": ["r²SCAN+U finite-difference Γ-point phonons with their ground state (13 atoms, 100 k-points, spin-polarised): 2.0 min on 16 vCPUs (AMD EPYC).", "r²SCAN+U single point with Berry-phase polarisation, 24 runs (13 atoms, 5×5×5 k-mesh, spin-polarised): 9 to 52 s each on 16 vCPUs, summing to 7.5 min.", "HSE06 single point (13 atoms, 3×3×3 k-mesh, spin-polarised): 71 s on 16 vCPUs (Intel Xeon).", "HSE06 DFPT permittivity and Born charges with their ground state (13 atoms, 3×3×3 k-mesh, further k-points of its own for the field's response, spin-polarised): 4.9 min on 16 vCPUs (Intel Xeon).", "Together these used 4.2 vCPU-hours."]}}